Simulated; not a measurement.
{"formula": "HfNi15Zn4", "space_group": "P4/mmm", "property": "orbital make-up of the electronic states", "method": {"name": "r²SCAN, with Löwdin's projections of the states", "program": "our DFT code", "known_error": "In our tests on 61 crystals, our DFT code and VASP agreed within 0.05 eV on a centre and 1 point on a share nine times in ten, but another choice of orbitals often changes a share by 10 to 60% of itself, and typically moves a centre by 0.1 eV, or by 0.3 for an early metal's d and 0.7 for a metal's p."}, "notes": ["Our DFT code projects the states on free atoms' orbitals, made orthogonal by Löwdin's method, and our own script averages over energy, so counts and shares are approximate.", "A shell's centre is the mean energy of the middle 80% of its filled states, over all its element's atoms, and its marks are the means around their 10% and 90% points. Its count includes its share of the bonds, so a formally empty shell has one too.", "In our tests against measurement (in arXiv:1505.05245 and arXiv:2007.11150), r²SCAN put the d states of Zn and Cd 1.6 to 3.2 eV too high.", "Energies are from the Fermi level, and states are counted down to −12 eV, or −17 for Hf 5d and Zn 3d. A shell may have gaps between its marks, so its centre is a mean and needn't be a level. Weight in a distant band can pull a mark far out, and the centre too.", "Densities of states are of both spins, and are converged to about 5%, except beside narrow peaks and in dips. Those at the Fermi level are averaged over about 0.1 eV, so beside a steep edge they take in its tail.", "The rest of the states lies in shells that aren't named, such as most elements' outer s, or in no orbital, as between the atoms. Most metals' empty p shells aren't projected on, so their neighbours' counts and shares take in part of that weight.", "These states are calculated without spin–orbit coupling, which would split Hf 5d.", "The remaining notes are on the crystal's structure and ground state.", "r²SCAN can give a metal moments that are too large, or that the real one lacks, and can choose the wrong order."], "caution": "The crystal's structure or ground state is in some doubt; see the notes after the results.", "values": {"filled_shells": {"Hf 5d": {"electrons_per_atom": 3.3, "centre_eV": -3.17, "lower_mark_eV": -5.0, "upper_mark_eV": -1.0}, "Ni 3d": {"electrons_per_atom": 8.9, "centre_eV": -1.89, "lower_mark_eV": -3.6, "upper_mark_eV": -0.6}, "Zn 3d": {"electrons_per_atom": 10.0, "centre_eV": -7.22, "lower_mark_eV": -7.5, "upper_mark_eV": -6.5}}, "states_at_the_fermi_level_per_eV_per_atom": 0.61, "mean_states_per_eV_per_atom_in_ranges_from_the_fermi_level": {"−1.5 to 0 eV": 2.0, "−0.3 to 0 eV": 0.74, "0 to 0.3 eV": 0.6, "0 to 1.5 eV": 0.41}, "shares_at_the_fermi_level_percent": {"Ni 3d": 79, "Hf 5d": 2, "Zn 3d": 1, "the rest": 18}, "states_at_the_fermi_level_per_eV_per_atom_of_its_element": {"Hf 5d": 0.25, "Ni 3d": 0.64, "Zn 3d": 0.02}}, "structure": {"cell": {"a": 3.59, "c": 17.603}, "sites": [["Hf", "1a", 0, 0, 0], ["Ni", "1c", 0.5, 0.5, 0], ["Ni", "2e", 0, 0.5, 0.5], ["Ni", "2h", 0.5, 0.5, 0.2056], ["Ni", "2h", 0.5, 0.5, 0.4022], ["Ni", "4i", 0, 0.5, 0.1081], ["Ni", "4i", 0, 0.5, 0.3039], ["Zn", "2g", 0, 0, 0.2066], ["Zn", "2g", 0, 0, 0.4019]], "relaxed_in": "r²SCAN", "starting_structure": "a calculated one from the Alexandria database"}, "ground_state": {"method": "r²SCAN", "program": "our DFT code", "energy_above_hull_meV_per_atom": 23, "magnetic_order": "ferromagnetic", "kind_of_order_is_decided_in_this_method": false}, "notes_on_the_results": {"notes": ["Within 1.5 eV of the Fermi level the density of states, per eV and atom and averaged over about 0.1 eV, is highest (2.84) at −1.25 eV. Within 1.5 eV of the Fermi level it is lowest (0.25) at +1.10 eV.", "The remaining notes are on the crystal's structure and ground state.", "The magnetic order is undecided, since the lowest states are too close to rank with confidence."]}, "run_times": {"this_property": ["Our DFT code, r²SCAN single point with density of states (20 atoms, 300 k-points, 1,296-point k-mesh for the density of states, spin-polarised): 3.6 min on 16 vCPUs (Intel Xeon)."]}}